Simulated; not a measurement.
{"formula": "LiV3O8", "space_group": "P2_1/m", "property": "relaxed structure and ground state", "method": {"name": "revPBE+D3", "program": "dft", "in_general": "The crystal is relaxed with density functional theory in a plane-wave PAW code, using revPBE+D3, with spin. That is revPBE, a GGA functional, with the D3(BJ) correction for dispersion forces. DFT starts from a learned potential's guess (PET-MAD or PET-OMat) where that lies near the starting structure, and from the starting structure too where the guess goes far. A few collinear magnetic orders are tried wherever a moment survives, and the relaxation keeps the starting symmetry unless such an order lowers it. All this is at 0 K, for perfectly ordered crystals, without zero-point energy, spin–orbit coupling or a Hubbard U."}, "structure": {"cell": {"a": 6.624, "b": 3.555, "c": 11.771, "beta": 104.46}, "sites": [["Li", "2e", 0.1837, 0.25, 0.1789], ["V", "2e", 0.6998, 0.25, 0.0382], ["V", "2e", 0.7286, 0.25, 0.3067], ["V", "2e", 0.8624, 0.25, 0.5801], ["O", "2e", 0.0569, 0.25, 0.4293], ["O", "2e", 0.1804, 0.25, 0.6765], ["O", "2e", 0.3915, 0.25, 0.9577], ["O", "2e", 0.5008, 0.25, 0.2178], ["O", "2e", 0.6605, 0.25, 0.4492], ["O", "2e", 0.7527, 0.25, 0.6876], ["O", "2e", 0.828, 0.25, 0.9374], ["O", "2e", 0.8794, 0.25, 0.1732]], "relaxed_in": "revPBE+D3", "starting_structure": "a calculated one from the Materials Project", "before_relaxation": {"space_group": "P2_1/m", "cell": {"a": 6.658, "b": 3.557, "c": 11.718, "beta": 104.44}, "sites": [["Li", "2e", 0.1839, 0.25, 0.1822], ["V", "2e", 0.6966, 0.25, 0.0385], ["V", "2e", 0.7292, 0.25, 0.307], ["V", "2e", 0.8699, 0.25, 0.5809], ["O", "2e", 0.0508, 0.25, 0.4286], ["O", "2e", 0.1827, 0.25, 0.6751], ["O", "2e", 0.3929, 0.25, 0.9582], ["O", "2e", 0.5001, 0.25, 0.2186], ["O", "2e", 0.6666, 0.25, 0.4515], ["O", "2e", 0.764, 0.25, 0.691], ["O", "2e", 0.8253, 0.25, 0.9375], ["O", "2e", 0.8752, 0.25, 0.1745]]}}, "values": {"volume_Å3_per_atom": 11.18, "density_g_per_cm3": 3.56, "formation_energy_eV_per_atom": -2.164, "band_gap_eV": 1.62, "least_direct_gap_eV": 1.92, "magnetic_order": "none"}, "notes_on_the_results": {"notes": ["Relaxed LiV₃O₈: space group P2_1/m, 24 atoms in the primitive cell, 11.18 Å³ per atom, 3.56 g/cm³", "Neighbours: Li has 6 O at 2.00 to 2.34 Å [LiO₆ octahedron, uneven bonds, angles 77 to 106°]. V1 has 5 O at 1.62 to 2.03 Å [distorted VO₅ square pyramid]. V2 has 6 O (1 at 1.61 and 5 at 1.84 to 2.29 Å) [VO₆ octahedron, uneven bonds, angles 73 to 107°]. V3 has 6 O (4 at 1.61 to 1.87, 1 at 2.13 and 1 at 2.44 Å) [VO₆ octahedron, uneven bonds, angles 75 to 107°]. O1 has 4 V (2 at 1.87, 1 at 2.29 and 1 at 2.44 Å, the nearest two 144° apart). O2 has 3 V (2 at 1.87 and 1 at 2.13 Å, the nearest two 144° apart). O3 has 3 V (2 at 1.88 and 1 at 2.03 Å). O4 has 1 V at 1.61 Å and 1 Li at 2.03 Å. O5 has 2 V at 1.77 and 1.84 Å (119° apart). O6 and O7 have 1 V at 1.61 to 1.62 Å and 2 Li at 2.23 to 2.34 Å. O8 has 2 V at 1.73 and 2.06 Å and 1 Li at 2.00 Å. The shortest V–V distance is 3.12 Å, Li–V 3.22 Å and Li–Li 3.55 Å.", "Formation energy: −2.164 eV per atom, from bcc Li (space group Im-3m), bcc V (space group Im-3m) and O₂ molecules.", "Magnetism: no moments survive from a start with parallel spins.", "Band gap (revPBE+D3): 1.62 eV, indirect, from a point near k = (0.49, 0.45, −0.47) to the zone-boundary point k = (0.5, 0, 0). The least direct gap is 1.92 eV, at a point near k = (0.33, 0, −0.22). Here k is in the reciprocal axes of the conventional cell."]}, "run_times": {"this_calculation": ["The learned potential PET-OMat, first guess at the structure, which DFT may not use (24 atoms): 15 s on 4 vCPUs (AMD EPYC).", "revPBE+D3 single point, 2 runs (24 atoms): 26 s (144 k-points) and 48 s (40 k-points, spin-polarised) on 4 vCPUs (AMD EPYC).", "revPBE+D3 relaxation (24 atoms, 40 k-points, 9 steps): 9 s on 16 vCPUs (AMD EPYC).", "revPBE+D3 single point with band energies (24 atoms, 40 k-points, bands at 100 k-points): 10 s on 16 vCPUs (AMD EPYC).", "revPBE+D3 single point with band energies (24 atoms, 40 k-points, bands at 42 k-points): 13 s on 4 vCPUs (AMD EPYC).", "s-dftd3, D3 dispersion energies at several volumes (24 atoms): 1 s on 4 vCPUs (AMD EPYC).", "Together these used 12 vCPU-minutes."]}}